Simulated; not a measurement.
{"formula": "YScMg6", "space_group": "P4/mmm", "property": "relaxed structure and formation energy", "method": {"name": "r²SCAN", "program": "dft", "known_error": "On alloys and other crystals with few anions or none in our tests, it missed measured formation enthalpies by 0.05 eV per atom and volumes by 1.5% on average. Its competing phases and elements may have used any of our builds. Put on one zero, their energies agreed within 0.13 meV per atom in nine of ten, but about one magnetic run in fifty ended in another state."}, "notes": ["A learned potential took the relaxation's first steps, and DFT finished it. No distortion of lower symmetry was looked for, except any that an order of spins or orbitals brings, so the crystal may be unstable against one.", "The hull is built from a list of measured and predicted phases of these elements, in the same method. Most of those were relaxed by a learned potential and then loosely by DFT, which in a few left the potential's cell as it was.", "In our tests the cohesive energies of 22 transition metals missed by 0.4 eV per atom on average, and a compound carries its elements' errors in proportion.", "The states at the Fermi level are averaged over about 0.1 eV.", "A label such as Mg1 counts that element's sites, in the structure's order.", "The formation energy is relative to hcp Y (ferromagnetic in r²SCAN, unlike the real metal; the moments lower that metal by about 40 meV per Y atom), hcp Sc (ferromagnetic in r²SCAN, unlike the real metal; the moments lower that metal by about 40 meV per Sc atom) and hcp Mg."], "caution": "Some of these results are doubtful; see the notes after them.", "values": {"formation_energy_eV_per_atom": -0.049, "energy_above_hull_meV_per_atom": 17, "cohesive_energy_eV_per_atom": 2.35, "band_gap_eV": 0.0, "states_at_fermi_level_per_eV_per_atom": 0.82, "unenhanced_sommerfeld_coefficient_mJ_per_K2_per_mol_of_atoms": 1.94, "density_g_per_cm3": 2.41, "volume_Å3_per_atom": 24.13, "magnetic_order": "antiferromagnetic", "kind_of_order_is_decided_in_this_method": true, "net_moment_μB_per_formula_unit": 0.0, "dimensions_of_bonding": 3, "is_polar": false, "nearest_neighbours_Å": {"Mg–Mg": 3.17, "Sc–Mg": 3.17, "Y–Mg": 3.28}, "neighbours": {"Y": "12 Mg at 3.28 Å [cuboctahedron]", "Sc": "12 Mg (8 at 3.17 and 4 at 3.28 Å) [cuboctahedron]", "Mg1": "4 Y at 3.28 Å and 8 Mg at 3.28 Å [cuboctahedron]", "Mg2": "8 Mg at 3.17 Å and 4 Sc at 3.28 Å [cuboctahedron]", "Mg3": "2 Sc at 3.17 Å, 8 Mg (2 at 3.17 and 6 at 3.28 Å) and 2 Y at 3.28 Å [cuboctahedron]"}, "lowest_mixture_of_other_formulas": [{"formula": "Y2Mg7", "space_group": "Cmcm", "share_of_atoms": 0.562, "formation_energy_eV_per_atom": -0.092, "structure_is_by_analogy": true}, {"formula": "ScMg3", "space_group": "P6_3/mmc", "share_of_atoms": 0.375, "formation_energy_eV_per_atom": -0.033, "structure_is_from": "the Materials Project"}, {"formula": "ScMg", "space_group": "Pm-3m", "share_of_atoms": 0.062, "formation_energy_eV_per_atom": -0.039, "structure_is_from": "the Materials Project"}], "energy_above_that_mixture_meV_per_atom": 17}, "structure": {"cell": {"a": 4.637, "c": 8.978}, "sites": [["Y", "1a", 0, 0, 0], ["Sc", "1b", 0, 0, 0.5], ["Mg", "1c", 0.5, 0.5, 0], ["Mg", "1d", 0.5, 0.5, 0.5], ["Mg", "4i", 0, 0.5, 0.2585]], "relaxed_in": "r²SCAN", "before_relaxation": {"source": "a calculated one from the Alexandria database", "space_group": "P4/mmm", "cell": {"a": 4.603, "c": 9.133}, "sites": [["Y", "1a", 0, 0, 0], ["Sc", "1b", 0, 0, 0.5], ["Mg", "1c", 0.5, 0.5, 0], ["Mg", "1d", 0.5, 0.5, 0.5], ["Mg", "4i", 0, 0.5, 0.2573]]}}, "notes_on_the_results": {"notes": ["Another structure of this formula, one from OQMD in space group P4/mmm too but with its atoms arranged differently, lies 12 meV per atom below the crystal. That structure has a formation energy of −0.061 eV per atom and 23.5 Å³ per atom, and is listed with 8 atoms in its primitive cell. On its own mesh of k-points, that structure's gap is zero in r²SCAN.", "Only some starts reach its moments, and DFT often gives such a metal moments that the real one lacks, so this one's may not be real."]}, "run_times": {"relaxation_and_ground_state": ["The learned potential PET-MAD, first guess at the structure, which DFT may not use (8 atoms): 17 s on 4 vCPUs (AMD EPYC).", "r²SCAN single point, 12 runs: from 7 s (8 atoms, 200 k-points, light settings) to 37 s (16 atoms, 100 k-points, spin-polarised, light settings) on 4 vCPUs (AMD EPYC), summing to 3.1 min.", "r²SCAN single point, 3 runs (16 atoms, spin-polarised): from 10 s (128 k-points, light settings) to 24 s (256 k-points) on 16 vCPUs (AMD EPYC), summing to 47 s.", "r²SCAN relaxation, 3 runs (8 atoms): from 11 s (192 k-points, spin-polarised, 5 steps) to 17 s (486 k-points, 9 steps) on 16 vCPUs (AMD EPYC), summing to 42 s.", "r²SCAN relaxation (8 atoms, 192 k-points, 2 steps): 11 s on 4 vCPUs (AMD EPYC).", "r²SCAN single point with band energies (16 atoms, 256 k-points, bands at 78 k-points, spin-polarised): 28 s on 16 vCPUs (AMD EPYC).", "Together these used 45 vCPU-minutes."]}}